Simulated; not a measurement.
{"formula": "USi3", "space_group": "Pm-3m", "property": "an error bar on a formation energy", "method": {"name": "BEEF-vdW's ensemble, starting from the crystal as relaxed in r²SCAN", "program": "VASP 6.6.1", "settings": {"compare": "elements"}, "run_in": "BEEF-vdW", "as_run": ["Energies in BEEF-vdW, by VASP. Each spread is one standard deviation over its ensemble of functionals, with the structures and densities held.", "The crystal was relaxed again in BEEF-vdW, from its ground state's magnetic order, and its volume fell by 0.1% and it lost its moments."], "by_quantity": ["formation energy: BEEF-vdW, with its ensemble's spread"], "in_general": "The crystal, its elements and competing phases are relaxed in BEEF-vdW, which has an ensemble of variants (Wellendorff et al., 2012). All variants are GGAs with the same dispersion, so their spread misses shared errors. Of our 124 nonmagnetic compounds, 65% had a measured enthalpy within one spread. BEEF-vdW's formation enthalpies averaged 0.18 eV per atom too shallow for insulators, 0.12 for carbides, nitrides and borides, and about right for intermetallics. VASP gives the energies, their parts, forces and stresses, and ASE makes the ensemble's members from the parts. Our own scripts step the structures to their minima, take differences between phases, and work out the members' spread and shares."}, "notes": ["Energies in BEEF-vdW, by VASP. Each spread is one standard deviation over its ensemble of functionals, with the structures and densities held.", "It wasn't set against any competing phase.", "All the ensemble's functionals are GGAs, so its spread leaves out what a U or exact exchange would do to d or f electrons with moments. Our 124 test compounds had no moments."], "structure": {"cell": {"a": 4.026}, "sites": [["U", "1a", 0, 0, 0], ["Si", "3c", 0, 0.5, 0.5]], "relaxed_in": "r²SCAN", "starting_structure": "a measured one from the Crystallography Open Database"}, "values": {"formation_energy_in_BEEF-vdW_in_eV_per_atom": -0.37, "spread_of_the_formation_energy_over_BEEF-vdW's_ensemble_in_eV_per_atom": 0.217}, "notes_on_the_results": {"notes": ["The crystal was relaxed again in BEEF-vdW, from its ground state's magnetic order, and its volume fell by 0.1% and it lost its moments.", "Formation energy: −0.370 eV per atom, with a spread of 0.217, from α-U (space group Cmcm) and Si (space group Fd-3m)."], "on_the_method": {"uncertainty_of_the_calculation": {"formation energy": "0.22 eV per atom"}}}, "run_times": {"this_calculation": ["VASP, BEEF-vdW single point, 4 runs (8 atoms): from 33 s (75 k-points, spin-polarised, light settings) to 3.0 min (384 k-points, spin-polarised) on 16 vCPUs, summing to 7.4 min.", "The learned potential PET-OMat, finite-difference Hessian to precondition DFT's relaxation (8 atoms): 7 s on 4 vCPUs (Intel Xeon).", "VASP, BEEF-vdW relaxation (8 atoms, 144 k-points, 4 steps): 66 s on 16 vCPUs (Intel Xeon).", "VASP, BEEF-vdW single point with its error ensemble, 3 runs: from 25 s (2 atoms, 8×8×8 k-mesh) to 79 s (2 atoms, 2,880 k-points) on 16 vCPUs (AMD EPYC), summing to 2.8 min.", "Together these used 3.0 vCPU-hours."]}}